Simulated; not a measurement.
{"formula": "KCrSnS4", "space_group": "Pm", "property": "lattice thermal conductivity", "of": {"temperature_K": 300}, "method": {"name": "the phonons' Boltzmann equation with three-phonon, four-phonon and isotope scattering but none by spins, and wave-like tunnelling between branches, on forces from r²SCAN", "program": "The DFT code, phono3py 4.13 and FourPhonon 1.3, with our own scripts for the force constants", "known_error": "In our test of r²SCAN near 300 K on 44 crystals that are bonded in three dimensions, it lay typically 13% above single crystals' measured values and 50% above polycrystals', and one in ten was off by a factor of 2. None of those was a metal or a magnet, or held hydrogen."}, "notes": ["The crystal is taken as perfectly ordered, and any mixing of its elements on one kind of site, as in a solid solution, would usually lower the conductivity, and greatly if their masses differ widely.", "The conductivity is a mean over directions, for the perfect lattice as it is at 0 K, whether or not that survives to this temperature.", "The force constants were fitted to the forces in 50 randomly displaced supercells, with Born charges found by perturbation theory with PBEsol+U, on the crystal as relaxed in that, with a U of 2.8 eV on Cr.", "The strongest bonds set the cubic forces' share, which says little of a loosely held atom.", "The carriers' medians are weighted by the heat that each mode carries, and that of the free path needn't be the product of the other two. These medians follow whichever modes still carry the heat, so more scattering can raise them.", "The carriers' speed along a direction is only its part that way, and the figures that name no direction are of the mean.", "Branches are counted from the lowest at each wavevector.", "The phonons' mesh has 1,683 wavevectors, and a listed mode's share of the heat is that of all its equivalent wavevectors together. The modes nearest Γ also stand for the longer waves that the mesh misses, so their shares, and those of the lowest frequencies, depend on the mesh.", "Tunnelling between branches is in the conductivity, and is left out of the shares of the heat and of the medians.", "An element's sites are numbered in the order in which the structure lists them.", "The heat capacity and the diffusivity too are the vibrations' alone.", "Wavevectors q are in the reciprocal axes of the conventional cell.", "The values leave out spin–orbit coupling.", "The remaining notes are on the crystal's structure and ground state.", "r²SCAN can choose the wrong magnetic order, or give one to a crystal that really has none."], "caution": "The crystal's structure or ground state is in some doubt; see the notes after the results.", "values": {"conductivity_W_per_m_K": 3.4, "conductivity_by_axis_W_per_m_K": {"a": 4.0, "b": 5.2, "c": 1.2}, "principal_conductivities_W_per_m_K": [0.93, 4.0, 5.2], "isotopically_pure_conductivity_W_per_m_K": 3.4, "conductivity_in_100_nm_grains_W_per_m_K": 2.3, "conductivity_by_axis_within_one_100_nm_grain_W_per_m_K": {"a": 2.5, "b": 3.7, "c": 0.79}, "frequency_below_which_heat_is_carried_in_100_nm_grains_cm-1": {"50%": 71, "90%": 203}, "percent_of_heat_by_the_lowest_three_branches_in_100_nm_grains": 57, "lattice_thermal_diffusivity_mm2_per_s": 2.2, "isochoric_heat_capacity_MJ_per_m3_K": 1.53, "heat_carriers": {"median_free_path_nm": 30, "median_speed_km_per_s": 2.9, "median_lifetime_ps": 9.4, "percent_of_heat_capacity_that_carries_half_the_heat": 1.0}, "heat_carriers_along_the_best_direction": {"median_speed_km_per_s": 2.4, "median_lifetime_ps": 6.6, "percent_of_heat_capacity_that_carries_half_the_heat": 1.0}, "heat_carriers_along_the_worst_direction": {"median_speed_km_per_s": 1.7, "median_lifetime_ps": 16, "percent_of_heat_capacity_that_carries_half_the_heat": 0.21}, "frequency_below_which_heat_is_carried_cm-1": {"50%": 48, "90%": 172}, "percent_of_heat_by_frequency_cm-1": {"0 to 25": 12, "25 to 50": 39, "50 to 75": 13, "75 to 100": 10, "100 to 125": 9, "125 to 150": 3, "150 to 175": 3, "175 to 200": 2, "200 to 225": 1, "225 to 250": 1, "over 250": 5}, "percent_of_heat_by_branch": {"1": 14, "2": 26, "3": 29, "4": 10, "5": 3, "6": 3, "7 to 21": 15}, "modes_that_carry_the_most_heat": [{"branch": 3, "at": "q = (0, 1/17, 0)", "equivalent_wavevectors": 2, "frequency_cm-1": 31, "speed_km_per_s": 5.7, "lifetime_ps": 63, "percent_of_heat": 3.7}, {"branch": 2, "at": "q = (1/11, 0, 0)", "equivalent_wavevectors": 2, "frequency_cm-1": 17, "speed_km_per_s": 3.4, "lifetime_ps": 160, "percent_of_heat": 2.9}, {"branch": 3, "at": "q = (1/11, 1/17, 0)", "equivalent_wavevectors": 4, "frequency_cm-1": 41, "speed_km_per_s": 5.4, "lifetime_ps": 27, "percent_of_heat": 2.3}, {"branch": 3, "at": "q = (1/11, 0, −1/9)", "equivalent_wavevectors": 2, "frequency_cm-1": 29, "speed_km_per_s": 5.5, "lifetime_ps": 44, "percent_of_heat": 2.0}, {"branch": 3, "at": "q = (1/11, 0, 0)", "equivalent_wavevectors": 2, "frequency_cm-1": 28, "speed_km_per_s": 5.7, "lifetime_ps": 41, "percent_of_heat": 2.0}, {"branch": 3, "at": "q = (0, 1/17, 1/9)", "equivalent_wavevectors": 4, "frequency_cm-1": 34, "speed_km_per_s": 5.3, "lifetime_ps": 25, "percent_of_heat": 1.9}, {"branch": 2, "at": "q = (1/11, 1/17, 0)", "equivalent_wavevectors": 4, "frequency_cm-1": 25, "speed_km_per_s": 3.4, "lifetime_ps": 57, "percent_of_heat": 1.9}, {"branch": 2, "at": "q = (1/11, 1/17, −1/9)", "equivalent_wavevectors": 4, "frequency_cm-1": 26, "speed_km_per_s": 3.3, "lifetime_ps": 55, "percent_of_heat": 1.7}], "heat_capacity_weighted_anharmonic_linewidth_percent_of_frequency": 2.3, "cubic_forces_at_classical_thermal_displacements_percent_of_harmonic": 17, "four_phonon_percent_of_heat_carrying_phonons_scattering": 12, "tunnelling_percent_of_conductivity": 4}, "structure": {"cell": {"a": 6.221, "b": 3.659, "c": 7.88, "beta": 105.92}, "sites": [["K", "1a", 0, 0, 0], ["Cr", "1a", 0.14, 0, 0.5072], ["Sn", "1b", 0.64, 0.5, 0.5019], ["S", "1a", 0.5266, 0, 0.6893], ["S", "1a", 0.7568, 0, 0.3177], ["S", "1b", 0.0482, 0.5, 0.682], ["S", "1b", 0.2303, 0.5, 0.3305]], "relaxed_in": "r²SCAN", "starting_structure": "a calculated one from the Materials Project"}, "ground_state": {"method": "r²SCAN", "program": "dft", "energy_above_hull_meV_per_atom": 17, "magnetic_order": "antiferromagnetic"}, "notes_on_the_results": {"notes": ["The direction of the lowest principal value lies 1° from the normal to a and b.", "The forces are those of the antiferromagnetic state that was calculated, at 0 K. Its spins then have less symmetry than the crystal, so the fit averages the force constants over their domains, and misses the harmonic forces by 0.5%. Heat that the spins carry is left out, and so is their scattering of phonons. That scattering would lower the lattice's part, above all where the spins are disordered. In our test at 300 K, MnF₂, MnO and MnTe, and NiO and Fe₂O₃ with a U, came out at 0.7 to 1.4 times their measured conductivities, but Cr₂O₃ at 3.4 times.", "The conductivity would be 16% higher without four-phonon scattering, and unchanged in the relaxation-time approximation.", "Our own correction for the longest sound waves, which phono3py's mesh samples poorly, gives 11% of the conductivity.", "The grains' walls are taken to scatter every phonon. The conductivity in grains includes 0.14 W/(m K) of tunnelling, which was calculated again with the walls' scattering added to the modes' widths. The values by axis within one grain include tunnelling.", "Tunnelling isn't calculated again for the mean values without four-phonon scattering and with one isotope of each element, but is held at 0.14 W/(m K).", "By the fitted force constants, the lowest optical mode at Γ is 74 cm⁻¹, moving the atoms mostly along a, with 88% of its kinetic energy on K; and the lowest mode of the waves that double the cell, at q = (0, 0, 1/2), is 25 cm⁻¹, moving the atoms mostly along a, with 42% of its kinetic energy on S (11% on S4 and 11% on S2), 41% on Sn and 17% on Cr. Under 40 cm⁻¹ the fit can be off by tens of cm⁻¹, and can hide a weak instability. A mode can be low because its atoms are heavy, so these shares needn't show which atom is held most loosely.", "A separate calculation of its harmonic spectrum, by frozen waves, found no imaginary mode at its own wavevectors.", "The remaining notes are on the crystal's structure and ground state.", "The crystal lies 17 meV per atom above another structure of this formula, one from our own calculations in space group P2_1/m.", "Without a U, the gap in r²SCAN of a compound with moments on an open d shell can be several times too narrow."]}, "run_times": {"this_property": ["Drawing of randomly displaced supercells: 2 s on 4 vCPUs (AMD EPYC).", "r²SCAN single point, 54 runs (spin-polarised): from 20 s (84 atoms, 4 k-points) to 3.4 min (140 atoms, 2×2×2 k-mesh) on 16 vCPUs, summing to 74 min.", "PBEsol+U single point (28 atoms, 20 k-points, spin-polarised): 67 s on 4 vCPUs (Intel Xeon).", "PBEsol+U single point (28 atoms, 60 k-points, spin-polarised): 56 s on 16 vCPUs (Intel Xeon).", "PBEsol+U relaxation (28 atoms, 20 k-points, spin-polarised, 5 steps): 19 s on 16 vCPUs (Intel Xeon).", "PBEsol+U single point with band energies, 2 runs (28 atoms, 60 k-points, spin-polarised): 61 s (bands at 20 k-points) and 84 s (bands at 50 k-points) on 16 vCPUs (Intel Xeon).", "PBEsol+U DFPT permittivity and Born charges with their ground state (28 atoms, 24 k-points, 32-point k-mesh for the density and further k-points of its own for the field's response, spin-polarised): 2.7 min on 16 vCPUs (AMD EPYC).", "phono3py and FourPhonon, phonon Boltzmann transport with three-phonon scattering and randomly sampled four-phonon processes, after a fit of force constants to given forces (7 atoms, 1,683 three-phonon q-points): 5.2 min on 16 vCPUs (Intel Xeon).", "Together these used 23 vCPU-hours."]}}